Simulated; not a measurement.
{"formula": "K3Sm(BO3)2", "space_group": "Pnma", "property": "band gap under pressure", "method": {"name": "r²SCAN, from cells of slightly less and more volume with the shape and atoms relaxed, at 0 K", "program": "our DFT code", "known_error": "In our tests of r²SCAN on nine mostly stiff crystals without moments, the gap's dE/d ln V was on average 1.0 eV from the measured one and its dE/dP 7 meV per GPa, though a soft crystal's error per GPa can be many times that; none of those tests used our PAW files with 4f in the core."}, "notes": ["With 4f held in the core, the band edges are those of the other electrons, and the real crystal may have a 4f level between them.", "The remaining notes are on the crystal's structure and ground state.", "Sm is calculated as trivalent, with its 4f electrons held in the core, so their moment and levels are left out. Its PAW file is pslibrary's, regenerated with an added f projector that was set by agreement with VASP.", "Sm's empty 4f level may really lie below the conduction band, and narrow the gap.", "The gap in r²SCAN is usually too narrow, unless a real 4f level lies inside it."], "caution": "Some of these results are doubtful; see the notes after them.", "values": {"gap_slope_with_pressure_meV_per_GPa": 110, "gap_slope_with_log_volume_eV": -6.57, "least_direct_gap_slope_with_log_volume_eV": -6.57, "hydrostatic_bulk_modulus_GPa": 59.8}, "structure": {"cell": {"a": 8.982, "b": 7.129, "c": 11.149}, "sites": [["K", "4c", 0.0609, 0.25, 0.1323], ["K", "8d", 0.1967, 0.0035, 0.4038], ["Sm", "4c", 0.1278, 0.25, 0.6699], ["B", "4c", 0.4106, 0.25, 0.1156], ["B", "4c", 0.4392, 0.25, 0.6252], ["O", "4c", 0.0908, 0.25, 0.8859], ["O", "4c", 0.34, 0.25, 0.5323], ["O", "4c", 0.3804, 0.25, 0.7419], ["O", "4c", 0.4911, 0.25, 0.0094], ["O", "8d", 0.1285, 0.5813, 0.669]], "relaxed_in": "r²SCAN", "starting_structure": "a calculated one from the Materials Project"}, "ground_state": {"method": "r²SCAN", "program": "our DFT code", "energy_above_hull_meV_per_atom": 0, "band_gap_eV": 4.12, "magnetic_order_without_4f_moments": "none"}, "notes_on_the_results": {"notes": ["With 2% less and more volume (steps of 0.02 in ln V), and the shape and atoms relaxed, the pressure changes by +1.26 and −1.13 GPa, which is a bulk modulus of 59.8 GPa. Each 1% of volume changes a by 0.32%, b by 0.21% and c by 0.46%.", "The r²SCAN gap changes by +132 meV when squeezed and by −131 meV when stretched, so dE/d ln V is −6.57 eV and dE/dP is 109.9 meV per GPa.", "The gap stays direct, so the least direct gap has nearly the same slope.", "Its elastic constants didn't settle whether the structure is mechanically stable, and these results are for it with its symmetry kept.", "The remaining notes are on the crystal's structure and ground state.", "Learned potentials relaxed some other structures of this formula and put them higher, and DFT didn't calculate them, so one may still be lower."]}, "run_times": {"this_property": ["Our DFT code, r²SCAN relaxation in a fixed cell, 6 runs (48 atoms, 72 k-points): from 34 s (3 steps) to 2.3 min (5 steps) on 16 vCPUs, summing to 6.3 min.", "Our DFT code, r²SCAN single point with band energies, 3 runs (48 atoms, 18 k-points): from 14 s (bands at 42 k-points) to 22 s (bands at 19 k-points) on 16 vCPUs (AMD EPYC), summing to 57 s.", "Together these used 1.9 vCPU-hours."]}}